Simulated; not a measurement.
{"formula": "Ca2Ir4Ga3Ge", "space_group": "P-4m2", "property": "optical response and colour of a metal", "method": {"name": "r²SCAN", "program": "dft", "known_error": "In our tests on 21 metals, its reflectance near 633 nm missed the measured one by 4 percentage points in the median, but by 19 to 28 in copper, TiN and AuAl₂, and in an earlier test by 38 in VN."}, "notes": ["The spectrum is that of independent particles, without local fields or spin–orbit coupling. The free electrons' damping isn't calculated, but taken as 0.1 eV. The transitions between bands are smeared by 0.1 eV, and their lifetimes, which would smooth peaks and dips, are left out.", "A reflectance is a flat surface's at normal incidence, and the colour is that of its mirror reflection in daylight. They and ε are means over polarisations. The film is free-standing and has that mean ε, and the sunlight is AM1.5G. The sphere is far smaller than the wavelength, and a value for a range is a mean over photon energy.", "The lowest plasmon is taken as the first energy at which ε₁ rises through zero with an ε₂ under 2, or under 5 if that zero is sharp. The strongest peak of energy loss can lie far higher. Over 8 eV ε₁ often grazes zero, so the plasmon can be many eV wide, and another zero could have counted. Its energy hasn't been tested against measurement."], "structure": {"cell": {"a": 4.286, "c": 9.918}, "sites": [["Ca", "2g", 0, 0.5, 0.2355], ["Ir", "1a", 0, 0, 0], ["Ir", "1b", 0.5, 0.5, 0], ["Ir", "2g", 0, 0.5, 0.6242], ["Ga", "1c", 0.5, 0.5, 0.5], ["Ga", "2g", 0, 0.5, 0.8739], ["Ge", "1d", 0, 0, 0.5]], "relaxed_in": "r²SCAN", "starting_structure": "a calculated one from the Alexandria database"}, "values": {"unscreened_plasma_energy_of_free_electrons_eV": 3.96, "least_unscreened_plasma_energy_over_polarisations_eV": 2.63, "polarisation_of_plasmon_and_onset": "across c", "lowest_plasmon_eV": 13.83, "interband_onset_eV": null, "reflectance_percent": {"450 nm": 57, "550 nm": 60, "633 nm": 59, "650 nm": 58}, "permittivity_at_633_nm": {"ε1": -2.3, "ε2": 24}, "interband_ε2": {"0.5 eV": 68, "0.75 eV": 37, "1 eV": 26, "1.25 eV": 25, "1.5 eV": 29, "2 eV": 24, "3 eV": 11, "5 eV": 5.6}, "plasmonic_quality_−ε1/ε2_at_633_nm": 0.1, "colour_CIELAB": {"L*": 82, "a*": -1, "b*": 3, "C*": 3}, "sunlight_absorbed_by_an_opaque_piece_percent": 40, "daylight_through_a_10_nm_film_percent": 21, "width_of_hyperbolic_range_eV": 0.0, "absorption_of_a_small_sphere_in_water_um2_per_um3": {"400 to 700 nm": 17, "700 to 1350 nm": 5.2}, "mean_interband_ε2_from_800_to_2500_nm": 33}, "ground_state": {"method": "r²SCAN", "program": "dft", "energy_above_hull_meV_per_atom": 45, "magnetic_order": "none"}, "notes_on_the_results": {"notes": ["The free electrons' plasma energy is 3.96 eV (4.5 across c and 2.6 along c). The plasmon is given for light polarised across c, where the crystal conducts best. That polarisation's ε₁ first rises through zero at 1.20 eV, but with an ε₂ of 20 that is too damped to count as a plasmon. The lowest zero that is sharp, or has little loss, is the plasmon at 13.83 eV.", "For light polarised across c, the ε₂ of the transitions between bands is already over 1 at 0.3 eV, the lowest energy that is looked at, so no onset is given. A clear window, in which it stays under 1 just above the plasmon, is looked for only where the plasmon lies under 5 eV.", "The absorption of a small sphere of it in water has no strong, clear peak between 0.5 and 5 eV, but rises to 69 μm² per μm³ by 5 eV. The sphere's plasmon needs ε₁ near −3.5 and a small ε₂.", "From 6.34 eV to 7.00 eV, ε₁ is negative for one polarisation and positive for another, and that is the widest of several such stretches. But to count as hyperbolic it has to be larger in size than ε₂ in both, and no such range is 0.05 eV wide. Within that stretch it comes nearest at 6.64 eV, where ε is 1.1 + 4.7i across c and −1.1 + 4.9i along c."]}, "run_times": {"this_property": ["r²SCAN single point with independent-particle optics (10 atoms, 294 k-points, 147-point k-mesh for the optics, 157 bands, k·p interpolation between the k-points): 97 s on 4 vCPUs (AMD EPYC)."]}}